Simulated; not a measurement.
{"property": "core-level binding energies and their shifts (XPS)", "surface": "fluorinated monoclinic HfO₂(001), with 7.6 bridging F per nm²", "species": "H2O (water), adsorbed whole. Its O is bonded to 1 Hf of the surface. It donates 1 hydrogen bond.", "structure_from": "r²SCAN+rVV10 in our DFT code relaxed it, after a search with a learned potential. It's the lowest structure found in which the adsorbate stays whole, and its reactions, which may lead lower, weren't searched for. In that functional it lies at -1.36 eV from the clean slab and the free adsorbate.", "series": ["Core levels after adsorption of the hydrides of C, N, O and F on fluorinated monoclinic HfO₂(001), with 7.6 bridging F per nm², changing the element", "Core levels after adsorption of water and the alcohols, ROH, on fluorinated monoclinic HfO₂(001), with 7.6 bridging F per nm², changing the group R", "Core levels after adsorption of OHx on fluorinated monoclinic HfO₂(001), with 7.6 bridging F per nm², changing the number of H", "Core levels after adsorption of oxidants on fluorinated monoclinic HfO₂(001), with 7.6 bridging F per nm², changing the oxidant", "Core levels after adsorption of H2O on monoclinic HfO₂(001), changing how the surface is ended"], "slab": "The slab was cut from the bulk crystal, with 4 trilayers, of which the lowest is held. Water was split on it, at places that were sought with the learned potential PET-MAD and ranked in r²SCAN+rVV10, and each OH was then replaced by F. Its back has the same ending, which is held too. Here its cell has 16 F, 57 O, 32 Hf and 2 H in all, on 1.06 nm², which makes 0.95 of the added species per nm². A form in which half of the F have changed places with O is lower by about 0.01 eV for each F. The clean face is metastable, as a rearranged form of a slab of 104 atoms lies about 0.2 eV lower in r²SCAN+rVV10.", "definition": "A binding energy is the energy that takes one electron out of that atom's core shell, with the other electrons relaxed and the nuclei held, as in the main line of an X-ray photoelectron spectrum (XPS). It counts from the clean face's vacuum level, with the substrate's own lines held where they are on the clean face, as spectra are aligned in practice. A measured spectrum counts from the sample's Fermi level, and so lies several eV lower, so it's the distances between the lines here, the substrate's included, that compare with one. A shift is this line less the other, so that a positive one is a higher binding energy. Its initial-state part is the change in the depth of the shell's Kohn–Sham level without a hole, and its final-state part is the rest, which is negative where the hole is better screened. Satellites, multiplets and vibrations are left out.", "method": "Plane-wave PAW DFT in VASP 6.6.1, in r²SCAN, HSE06 and PBEsol, all on that one structure, with a cutoff of 450 eV, real-space projectors, Gaussian smearing of 0.05 eV, the Γ point, and the Coulomb kernel cut off across the vacuum. The PAW files are F, O, Hf_sv_GW and H. Each energy is the difference of two self-consistent total energies, with and without the hole (ΔSCF). The hole is spherical and has no spin, and the rest of the core is frozen. The runs have no spin. The electron leaves the slab. Our own classical correction turns the thin slab, with a hole in every cell, into a thick solid with one hole. It treats the hole as a charge in a layered dielectric (after Komsa and Pasquarello, Phys. Rev. Lett. 110, 095505, 2013), whose permittivity is the slab's own answer to a field in r²SCAN. With a hole the bands' fillings are held, with few or no empty bands, so VASP's warnings of too few bands and of their order are expected. The energy is minimised until a step gains under 3 meV, or for at most 16 steps (twice, if those still gain over 30), in PBEsol from the ground state's orbitals, and then in each other functional from the last one's. That aims at the state which grows out of the ground state, though where the hole pulls an empty level down, electrons can drift into it. Charges are Bader's, from critic2, and count the hole's own. They're only a rough guide to a shift, since a hole makes its atom's basin swell, and the border between two atoms of one element moves easily. So a species' gain of Bader electrons overstates what the hole draws from the slab, most of all where its atom is bonded to the surface. A bond here is a distance within about 0.4 Å of the sum of two covalent radii.", "scale": "The calculation gives only differences, so each functional is made to match one measured line of each element, which no shift depends on: O 1s at 539.9 eV in H2O gas (as given by Ozaki et al., 2016); Hf 4f7/2 at 14.2 eV from the Fermi level in hafnium (as given by the X-Ray Data Booklet), with HSE06 made to match r²SCAN on HfCl4 gas instead. ", "known_errors": "Our lab check was on OH, water and small molecules on oxides, half of them on TiO₂. r²SCAN missed 14 measured shifts between two lines of one element in one sample by 0.30 eV on average, or 11% of their mean size (HSE06 by 0.31 eV and PBEsol by 0.29 eV), and by 1.1 at most, and had the right sign in 14 of the 14 of 0.2 eV or more. It missed 4 distances between lines of unlike elements by 0.34 eV on average, or 0.16% (HSE06 by 0.26 eV and PBEsol by 0.53 eV), and by 0.5 at most. That met our own marks. It had no case like this one, with such a species on this sort of substrate, so these values' errors may be larger. A transition metal's own line in a compound is less sure: r²SCAN missed 6 measured shifts of Ti, Cr, Fe and Co between gases by 0.45 eV on average, or 18% (HSE06 by 0.30 eV). The scale of Hf is set in a metallic crystal, and carries over to other materials less well. On such scales r²SCAN's binding energies of gases were off from measurements by -0.1 to +0.1 eV for Sn, -1.2 to -0.3 eV for Ti, -1.1 to -0.3 eV for Cr, +0.3 to +0.4 eV for Fe and +0.2 to +0.9 eV for Co (at most 0.3%), and no other element was tested. A distance between such a line and another element's has that error too, and shifts between like compounds should be surer. On the molecules by which we chose the PAW files, r²SCAN's shifts differed on average from those of all-electron PySCF, whose whole core relaxes, by 0.03 eV for O (2%; 8 molecules; 0.05 eV in the final-state part alone) and 0.04 eV for Hf (2%; 3 molecules; 0.25 eV in the final-state part alone). In tests on a few insulators and semiconductors, a line moved by 0.03 eV on average and 0.16 at most with the holes twice as far apart, at the same coverage (21 holes, in PBEsol); by 0.03 eV on average and 0.10 at most with a thicker slab (9 holes, in PBEsol); by 0.01 eV on average and 0.08 at most with a finer k-mesh (15 holes, in PBEsol); by 0.03 eV on average and 0.13 at most with a cutoff of 600 eV and exact projectors (9 holes, in r²SCAN). Between our thin slabs of one compound, the distance of the substrate's own lines from each other varies by up to about 0.4 eV (0.7 in SrTiO₃). No shift of a surface species from a free molecule was checked against measurements, and such a one also has the error of the face's vacuum level. The lines are for this coverage, and include the field of the species in the other cells. In three PBEsol tests outside metals, a quarter of the coverage moved a line by 0.14 to 0.37 eV, or 14 to 27% of the species' change to the vacuum level. A line also depends on its structure: bonds 0.02 Å shorter moved one molecule's Hf 4f by 0.22 eV.", "substrate": {"about": "Its own lines are of a hole on one atom near the clean slab's middle, which is only 5 Å under its outermost atoms, moved by their initial-state shifts to the mean of that element's atoms there.", "binding_energy_eV": {"Hf 4f7/2": {"r²SCAN": 22.56, "HSE06": 22.59, "PBEsol": 22.15}, "O 1s": {"r²SCAN": 536.44, "HSE06": 536.48, "PBEsol": 536.52}}, "standard_deviation_of_those_atoms'_levels_in_r²SCAN_eV": {"Hf": 0.04, "O": 0.17}, "electronic_permittivity_in_the_slab's_middle_in_r²SCAN": 4.3, "change_of_the_vacuum_level_from_the_clean_face's_in_r²SCAN_eV": -0.46}, "lines": [{"line": "O 1s", "atom": "O1", "which_is": "O in H2O, bonded to 2 H, and to Hf of the surface", "atoms_like_it_with_itself": 1, "bond_lengths_ang": {"H": [0.96, 0.98], "surface Hf": [2.26]}, "hydrogen_bonds": ["donated to O, 1.90 Å from the H"], "height_over_the_clean_face's_outermost_heavy_atom_ang": 0.9, "binding_energy_eV": {"r²SCAN": 540.05, "HSE06": 540.09, "PBEsol": 539.93}, "shifts": [{"from": "the substrate's own line", "eV": {"r²SCAN": 3.61, "HSE06": 3.61, "PBEsol": 3.41}, "initial-state_part_in_r²SCAN_eV": 1.47, "final-state_part_in_r²SCAN_eV": 2.14}, {"from": "free H2O's O bonded to 2 H", "eV": {"r²SCAN": 0.15, "HSE06": 0.19, "PBEsol": 0.03}, "initial-state_part_in_r²SCAN_eV": 2.31, "final-state_part_in_r²SCAN_eV": -2.16}], "in_r²SCAN": {"bader_charge_without_and_with_the_hole_e": [-1.34, null], "species'_gain_of_bader_electrons_with_the_hole": 0.19, "correction_for_the_hole's_images_already_included_eV": 3.16}}, {"line": "Hf 4f7/2", "atom": "Hf2", "which_is": "surface Hf bonded to 4 O and 2 F, and to O of the species", "atoms_like_it_with_itself": 1, "bond_lengths_ang": {"O": [1.94, 2.05, 2.16, 2.25], "F": [2.1, 2.16], "species O": [2.26]}, "height_over_the_clean_face's_outermost_heavy_atom_ang": -1.0, "binding_energy_eV": {"r²SCAN": 22.76, "HSE06": 22.79, "PBEsol": 22.35}, "shifts": [{"from": "the substrate's own line", "eV": {"r²SCAN": 0.2, "HSE06": 0.2, "PBEsol": 0.2}, "initial-state_part_in_r²SCAN_eV": -0.16, "final-state_part_in_r²SCAN_eV": 0.36}], "in_r²SCAN": {"bader_charge_without_and_with_the_hole_e": [2.68, 2.85], "correction_for_the_hole's_images_already_included_eV": 2.84}}], "agreement_of_the_functionals": {"shifts_whose_sign_they_agree_on": 2, "shifts_whose_sign_they_disagree_on": 0, "other_shifts_within_0.1_eV_of_zero_in_one_or_more": 1, "their_mean_span": "0.12 eV, or 9% of the shifts' mean size"}, "clean_face's_top_atoms'_binding_energies_in_r²SCAN_eV": ["Hf bonded to 4 O and 2 F, 1.1 Å deep: 22.73", "O bonded to 2 Hf, 0.2 Å deep: 535.68", "Hf bonded to 5 O and 2 F, 1.4 Å deep: 22.87", "O bonded to 3 Hf, 1.7 Å deep: 536.38", "O bonded to 4 Hf, 2.5 Å deep: 536.84"], "structure": {"about": "In Å, with z along the outward normal. The atoms with lines are numbered, and the rest of the species and the slab's nearest atoms follow.", "cell_ang": [[10.179, 0.0, 0.0], [0.0, 10.368, 0.0], [0.0, 0.0, 22.0]], "atoms": ["O1 0.00 0.00 0.00", "Hf2 -1.14 -0.52 -1.88", "H 0.97 0.08 -0.14", "H -0.32 0.78 0.46", "O 2.56 0.54 -1.08", "O -2.48 0.61 -1.06", "O 0.17 0.86 -2.66", "F -2.17 -2.01 -0.83", "O -1.69 -2.05 -3.30", "F 0.53 -1.87 -1.59", "O -2.18 0.49 -3.60", "Hf 1.86 1.97 -2.30", "F 2.96 -2.04 -0.87", "Hf -3.23 1.95 -2.26", "F -2.11 3.16 -0.88", "F 0.50 3.38 -1.49", "Hf -3.19 -3.21 -2.24", "Hf -0.60 1.57 -4.54", "Hf 3.89 -0.55 -2.00", "Hf -2.80 -1.05 -4.95"]}, "run_times": ["the ground state of a slab in VASP, in PBEsol and then r²SCAN and then HSE06, with its answer to a field (107 atoms): 2,738 s on 16 vCPUs (AMD EPYC).", "a core hole of a slab in VASP, in PBEsol and then r²SCAN and then HSE06, 2 runs (107 atoms): 1,537 to 1,991 s each on 16 vCPUs (AMD EPYC, Intel Xeon)."]}